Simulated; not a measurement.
{"series": "The hops that limit the travel of guests between the sites in zinc-blende AlAs, at the charge +2", "what_changes": "the guest", "about": "These values are gathered from the members' own records, and the series may have further members that aren't given here. A pair of members is compared in the methods that have both. The methods disagree on it if two put it in opposite orders, each by more than any stated margin, and it's otherwise too close to tell if one is within that margin. Signs are counted likewise. A percentage is null where the mean size is within the margin. Agreement between methods doesn't show that they're right.", "quantities": [{"quantity": "the migration volume, in Å³", "methods_and_checks": ["Plane-wave PAW DFT, from supercells' stresses, with each method on its own lattice. This kind missed its check against measurements. The main methods missed five measured migration volumes, all small, by 93% of their mean size on average. Only one was in a host with a gap, germanium, where r²SCAN has the right sign but over twice the size. No saddle's anisotropy was checked. A migration volume can depend on the supercell's size, mostly in oxides and Ge. In r²SCAN a larger supercell changed 13 of 77 migration volumes by over 10% and 0.5 Å³, with a median of 19% among those. Ten of them were among the 32 in oxides, and two among the five in Ge."], "members": [{"member": "an interstitial Ca", "r²SCAN": 7.1, "HSE06": 6.9, "PBEsol": 6.6}, {"member": "an interstitial Ge", "r²SCAN": 7.4, "HSE06": 7.6, "PBEsol": 7.1}, {"member": "an interstitial Mg", "r²SCAN": 3.2, "HSE06": 3.0, "PBEsol": 2.8}, {"member": "an interstitial Mn", "r²SCAN": 3.8, "HSE06": 3.4, "PBEsol": 4.3}, {"member": "an interstitial Ru", "note": "By the search, a change of spin on the way could lower the barrier. The stress and the energies under pressure disagree on this volume.", "r²SCAN": 15.6, "HSE06": 15.9, "DD-r²SCAN": 16.2}, {"member": "an interstitial Si", "r²SCAN": 7.2, "HSE06": 7.6, "PBEsol": 7.6}, {"member": "an interstitial Sn", "r²SCAN": 0.0, "HSE06": -0.1, "PBEsol": -1.1}, {"member": "an interstitial Ta", "note": "By the search, a change of spin on the way could lower the barrier.", "r²SCAN": 14.4, "HSE06": 14.4, "PBEsol": 14.7}, {"member": "an interstitial Zn", "r²SCAN": -0.1, "HSE06": 0.6, "PBEsol": 0.8}, {"member": "an interstitial vanadium", "r²SCAN": 10.8, "HSE06": 11.2, "PBEsol": 11.8}], "agreement": {"margin": 0.7, "all methods": {"on_each_member's_sign": {"agree": 8, "disagree": 0, "too_close_to_tell": 2}, "on_each_pair's_order": {"agree": 40, "disagree": 0, "too_close_to_tell": 5}}, "HSE06 against r²SCAN": {"on_each_member's_sign": {"agree": 8, "disagree": 0, "too_close_to_tell": 2}, "on_each_pair's_order": {"agree": 40, "disagree": 0, "too_close_to_tell": 5}, "mean_difference": 0.11, "mean_absolute_difference_as_percent_of_the_mean_size": 4.2, "mean_absolute_difference_in_changes_between_members_as_percent_of_their_mean_size": 6.4}, "PBEsol against r²SCAN": {"on_each_member's_sign": {"agree": 7, "disagree": 0, "too_close_to_tell": 2}, "on_each_pair's_order": {"agree": 31, "disagree": 0, "too_close_to_tell": 5}, "mean_difference": 0.0889, "mean_absolute_difference_as_percent_of_the_mean_size": 10.0, "mean_absolute_difference_in_changes_between_members_as_percent_of_their_mean_size": 14.8}}}]}